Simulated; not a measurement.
{"material": "amorphous SiO₂", "defect": "interstitial N", "method": "These results are calculated by density functional theory, in the hybrid HSE06 unless a key names another functional. The film is modelled by 6 periodic cells, with no surface, which were chosen from 12 for a low energy, a wide gap and few dangling bonds. First the learned potential PET-MAD-S 1.6 quenched them from the melt at about 80 K/ps, with springs to keep hot anions from pairing. r²SCAN then aged each by keeping whichever of over 100 local disturbances lowered it, and r²SCAN+rVV10 relaxed it to zero stress. Plain r²SCAN then relaxed its atoms once more. Each site is a random hollow of a cell. The film only relaxes about the defect, and isn't melted or annealed with it, so an impurity that was there during growth may be bonded otherwise. The search can move the defect by a bond or more, and to another place at each charge. Our plane-wave PAW DFT code relaxed each charge at fixed volume and spin, first in r²SCAN (500 eV) from distorted starts and from the neighbouring charges' structures, and then in HSE06 (450 eV) from the best of those, at the k-point (¼, ¼, ¼), with Γ too for the band edges. Spin–orbit coupling and zero-point motion are left out. Charged cells have Kumagai and Oba's correction, and vertical levels that of Gake et al., both in our own code, with the film's dielectric constants from perturbation theory in r²SCAN, at Γ in one to three of its cells.", "known_error": "In our tests, mostly on vacancies, H and main-group guests in oxides and nitrides, a site's thermodynamic level in HSE06 moved by 0.05 eV in VASP at the same structures (root mean square), by 0.2 in a cell four times as large, and by 0.2 with 60% more starts, which moved a mean of six sites by 0.1. Most hardly moved, and a few by 1 eV or more. Those starts moved HSE06's vertical levels by 0.4 eV, and formation energies in both HSE06 and r²SCAN by 0.2, apart from two sites in Si₃N₄. Where we compared them, HSE06's gaps of such cells lay from about 1.5 eV under measured ones (SiO₂ and AlN) to about 1 over (Nb₂O₅), so whether a level near an edge is in a real film's gap isn't settled.", "check_against_measurements": "In HSE06, eleven vertical levels in amorphous oxides were 0.9 eV from measured absorption, photoemission and detrapping energies (root mean square), which misses our bar of 0.6, though an absorption also has the attraction that these leave out. The error in a change was 1.2 eV, against 2.1 for predicting none. HSE06's thermodynamic levels in two silicate glasses failed against redox potentials in melts: under 80% of pairs were in order, and changes were worse than predicting none. A melt compensates each charge and these cells don't, and the errors follow the defect's charge, by about 1 eV for each unit.", "warnings": ["Some of these results are doubtful; see the notes after them."], "definitions": "A level is the Fermi level at which two relaxed charges are equal in energy, whatever barrier lies between them. A vertical level keeps the atoms of its first charge, and has no attraction between electron and hole. Each method's edges are its own highest filled and lowest empty levels of the same cell with nothing added. They can be tail states, and they and the film's own traps can lie on the miscoordinated atoms that a fast quench leaves. U is the level at which a charge gains an electron less that at which it loses one. It is given only at sites where every carrier is on or beside the defect, so its mean needn't be the difference of the mean levels. A carrier counts as spread if under about half of it lies in a sphere of 15 atoms' volume. So small a cell can't hold a shallow, hydrogen-like state. A state with no unpaired electron is spin-restricted. Each method has its own state of each charge, which is the lowest that it found, except that one with a spread carrier has to be 0.7 eV lower to count, and one with a carrier trapped elsewhere 0.5 eV. Charges that weren't tried can be lower, as the film itself can trap further carriers. A bond is any contact within 0.45 Å of the covalent radii's sum that no third atom bridges at over 80°. Formation energies have the Fermi level at the method's own valence edge, and exchange atoms with N₂ molecules. They leave out what the glass itself gained, where undoing the defect shows a gain.", "charges_tried": ["+1", "0", "−1", "−2"], "charges_left_out_as_too_large_for_the_cell": ["−3"], "sites": 6, "levels": [{"charges": "+1/0", "above_valence_edge_in_hse06_ev": {"mean": 2.22, "standard_deviation": 0.09, "sites": 6}, "below_conduction_edge_in_hse06_ev": {"mean": 5.27, "standard_deviation": 0.08, "sites": 6}, "above_valence_edge_by_site_in_hse06_ev": [2.27, 2.38, 2.19, 2.13, 2.23, 2.13], "above_valence_edge_in_r2scan_ev": {"mean": 1.34, "standard_deviation": 0.15, "sites": 6}}, {"charges": "0/−1", "above_valence_edge_in_hse06_ev": {"mean": 4.78, "standard_deviation": 0.52, "sites": 6}, "below_conduction_edge_in_hse06_ev": {"mean": 2.71, "standard_deviation": 0.5, "sites": 6}, "above_valence_edge_by_site_in_hse06_ev": [5.16, 4.83, 4.8, 5.13, 3.77, 5.0], "above_valence_edge_in_r2scan_ev": {"mean": 3.84, "standard_deviation": 0.46, "sites": 6}}, {"charges": "−1/−2", "above_valence_edge_in_hse06_ev": {"mean": 5.96, "standard_deviation": 0.19, "sites": 6}, "below_conduction_edge_in_hse06_ev": {"mean": 1.53, "standard_deviation": 0.18, "sites": 6}, "above_valence_edge_by_site_in_hse06_ev": [6.22, 5.87, 5.95, 5.77, 6.16, 5.78], "above_valence_edge_in_r2scan_ev": {"mean": 4.87, "standard_deviation": 0.15, "sites": 6}}], "vertical_levels": [{"from_charge": "+1", "to_charge": "0", "above_valence_edge_in_hse06_ev": {"mean": 4.43, "standard_deviation": 1.23, "sites": 6}, "below_conduction_edge_in_hse06_ev": {"mean": 3.06, "standard_deviation": 1.22, "sites": 6}, "above_valence_edge_by_site_in_hse06_ev": [4.02, 6.93, 3.87, 3.81, 4.12, 3.83]}, {"from_charge": "0", "to_charge": "+1", "above_valence_edge_in_hse06_ev": {"mean": 0.51, "standard_deviation": 0.05, "sites": 6}, "below_conduction_edge_in_hse06_ev": {"mean": 6.98, "standard_deviation": 0.06, "sites": 6}, "above_valence_edge_by_site_in_hse06_ev": [0.53, 0.47, 0.57, 0.52, 0.53, 0.43]}, {"from_charge": "0", "to_charge": "−1", "above_valence_edge_in_hse06_ev": {"mean": 7.13, "standard_deviation": 0.17, "sites": 6}, "below_conduction_edge_in_hse06_ev": {"mean": 0.36, "standard_deviation": 0.19, "sites": 6}, "above_valence_edge_by_site_in_hse06_ev": [7.09, 6.88, 7.33, 7.31, 7.06, 7.11]}, {"from_charge": "−1", "to_charge": "0", "above_valence_edge_in_hse06_ev": {"mean": 2.48, "standard_deviation": 0.49, "sites": 6}, "below_conduction_edge_in_hse06_ev": {"mean": 5.01, "standard_deviation": 0.47, "sites": 6}, "above_valence_edge_by_site_in_hse06_ev": [3.19, 2.05, 2.33, 2.84, 1.88, 2.61]}, {"from_charge": "−2", "to_charge": "−1", "above_valence_edge_in_hse06_ev": {"mean": 3.18, "standard_deviation": 0.46, "sites": 5}, "below_conduction_edge_in_hse06_ev": {"mean": 4.32, "standard_deviation": 0.5, "sites": 5}, "above_valence_edge_by_site_in_hse06_ev": [2.49, 3.09, 3.75, 3.17, 3.38, null], "notes_on_hse06": ["At 1 of the 6 sites there is no value, as a carrier lay away from the defect, the orbital nearest the gap wasn't the defect's, the changed state wasn't found on it, or a calculation failed. The mean leaves such sites out."]}], "u_by_charge_in_hse06_ev": {"0": {"mean": 2.56, "standard_deviation": 0.54, "sites": 6}, "−1": {"mean": 1.17, "standard_deviation": 0.63, "sites": 6}}, "states_in_hse06": [{"charge": "+1", "sites_by_where_its_carriers_lie": {"on or beside the defect": 6}, "sites_where_it_is_the_lowest_of_the_charges_tried_somewhere_in_the_gap": 6, "sites_by_unpaired_electrons": {"0": 4, "2": 2}, "sites_by_element_with_most_spin": {"N": 2}, "sites_with_a_new_bond_between_anions": {"N–O": 6}, "spin_on_the_added_N_where_the_state_has_unpaired_electrons": {"mean": 1.46, "standard_deviation": 0.25, "sites": 2}, "bonds_of_the_added_N": {"Si": {"mean_number": 1.5, "mean_length_angstrom": 1.92}, "O": {"mean_number": 1.0, "mean_length_angstrom": 1.22}}, "formation_energy_in_hse06_ev": {"mean": 1.91, "standard_deviation": 0.1, "sites": 6}, "formation_energy_in_r2scan_ev": {"mean": 2.74, "standard_deviation": 0.13, "sites": 6}}, {"charge": "0", "sites_by_where_its_carriers_lie": {"on or beside the defect": 6}, "sites_where_it_is_the_lowest_of_the_charges_tried_somewhere_in_the_gap": 6, "sites_by_unpaired_electrons": {"1": 6}, "sites_by_element_with_most_spin": {"N": 3, "O": 3}, "sites_with_a_new_bond_between_anions": {"N–O": 6}, "spin_on_the_added_N_where_the_state_has_unpaired_electrons": {"mean": 0.54, "standard_deviation": 0.23, "sites": 6}, "bonds_of_the_added_N": {"Si": {"mean_number": 1.5, "mean_length_angstrom": 1.76}, "O": {"mean_number": 1.0, "mean_length_angstrom": 1.33}}, "formation_energy_in_hse06_ev": {"mean": 4.13, "standard_deviation": 0.09, "sites": 6}, "formation_energy_in_r2scan_ev": {"mean": 4.07, "standard_deviation": 0.07, "sites": 6}}, {"charge": "−1", "sites_by_where_its_carriers_lie": {"on or beside the defect": 6}, "sites_where_it_is_the_lowest_of_the_charges_tried_somewhere_in_the_gap": 6, "sites_by_unpaired_electrons": {"0": 6}, "sites_with_a_new_bond_between_anions": {"N–O": 6}, "bonds_of_the_added_N": {"Si": {"mean_number": 2.0, "mean_length_angstrom": 1.72}, "O": {"mean_number": 1.0, "mean_length_angstrom": 1.5}}, "formation_energy_in_hse06_ev": {"mean": 8.92, "standard_deviation": 0.45, "sites": 6}, "formation_energy_in_r2scan_ev": {"mean": 7.91, "standard_deviation": 0.42, "sites": 6}}, {"charge": "−2", "sites_by_where_its_carriers_lie": {"on or beside the defect": 6}, "sites_where_it_is_the_lowest_of_the_charges_tried_somewhere_in_the_gap": 6, "sites_by_unpaired_electrons": {"1": 6}, "sites_by_element_with_most_spin": {"N": 6}, "spin_on_the_added_N_where_the_state_has_unpaired_electrons": {"mean": 0.84, "standard_deviation": 0.04, "sites": 6}, "bonds_of_the_added_N": {"Si": {"mean_number": 2.0, "mean_length_angstrom": 1.73}}, "formation_energy_in_hse06_ev": {"mean": 14.87, "standard_deviation": 0.41, "sites": 6}, "formation_energy_in_r2scan_ev": {"mean": 12.78, "standard_deviation": 0.42, "sites": 6}}], "film": {"cells": 6, "atoms_in_a_cell": {"O": 72, "Si": 36}, "atoms_of_all_its_cells_by_number_of_bonds_in_r2scan": {"O": {"2": 432}, "Si": {"4": 216}}, "density_in_r2scan_rvv10_g_per_cm3": 2.26, "static_dielectric_constant_in_r2scan": 3.8, "electronic_dielectric_constant_in_r2scan": 2.14, "gap_in_hse06_ev": 7.49, "gap_in_r2scan_ev": 6.37, "cells_found_to_trap_one_hole_stably_with_nothing_added_in_hse06": "2 of 6", "cells_found_to_trap_one_electron_stably_with_nothing_added_in_hse06": "1 of 6"}, "notes_on_the_results": {"warnings": ["HSE06 often shares a hole between two O in silica, as at five of our six sites of Al there, where spin resonance finds it on one."]}, "run_times": ["a batch of r²SCAN relaxations in our DFT code, 164 runs (108 to 109 atoms): 15 to 1,580 s each on 16 vCPUs (AMD EPYC, Intel Xeon).", "a batch of r²SCAN single points in our DFT code, 6 runs (108 atoms): 9 to 12 s each on 16 vCPUs (AMD EPYC).", "a batch of HSE06 relaxations in our DFT code, 37 runs (2 to 109 atoms): 13 to 938 s each on 16 vCPUs (AMD EPYC, Intel Xeon).", "a batch of HSE06 single points in our DFT code, 12 runs (108 to 109 atoms): 28 to 1,137 s each on 16 vCPUs (AMD EPYC)."]}